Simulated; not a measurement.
{"formula": "CaMnO3", "space_group": "Pnma", "property": "electric field gradients and quadrupole couplings", "method": {"name": "r²SCAN+U (U = 1.7 eV on Mn)", "program": "dft", "known_error": "In our tests on 74 crystals, none a known magnet or with a U, 83 quadrupole couplings lay typically 10% from the measured ones, but small ones can be far off, and in four salts with nearly degenerate d orbitals Fe's Mössbauer splittings were mostly 1.6 to 3 times too large."}, "notes": ["The gradients are for atoms at rest. Vzz is the tensor's principal value of largest size. A coupling is the size of eQVzz/h, for the isotope's tabulated quadrupole moment Q (Stone, IAEA, INDC(NDS)-0833, 2021). A site's number counts its element's sites in the structure's order.", "The gradients are those of the magnetic state, whose order, uneven filling of the orbitals or slight distortion can give a site a gradient or an asymmetry that the structure's symmetry forbids. Where it makes a site's atoms differ, the largest is given. An NQR line leaves out the hyperfine field of that order, which would split it.", "The remaining notes are on the crystal's structure and ground state.", "In our tests on oxides, the gap in r²SCAN with a U missed measured ones by 0.5 eV on average, and was about as often too wide as too narrow.", "r²SCAN+U can choose the wrong magnetic order, or give one to a crystal that really has none."], "caution": "Some of these results are doubtful; see the notes after them.", "structure": {"cell": {"a": 5.282, "b": 7.432, "c": 5.248}, "sites": [["Ca", "4c", 0.0385, 0.25, 0.4927], ["Mn", "4a", 0, 0, 0], ["O", "4c", 0.4876, 0.25, 0.5697], ["O", "8d", 0.2121, 0.5362, 0.7111]], "relaxed_in": "r²SCAN+U (U = 1.7 eV on Mn)", "starting_structure": "a calculated one from the Materials Project"}, "values": {"sites": {"Ca": {"Vzz_1e21_V_per_m2": -2.11, "asymmetry": 0.81, "isotope": "43Ca", "quadrupole_coupling_size_MHz": 2.08, "highest_NQR_line_MHz": 0.416}, "Mn": {"Vzz_1e21_V_per_m2": -0.35, "asymmetry": 0.55, "Vzz_axis": "at 19° to its shortest bond (to O)", "isotope": "55Mn", "quadrupole_coupling_size_MHz": 2.81, "highest_NQR_line_MHz": 0.801}, "O1": {"Vzz_1e21_V_per_m2": 11.1, "asymmetry": 0.09, "isotope": "17O", "quadrupole_coupling_size_MHz": 6.85, "highest_NQR_line_MHz": 2.05}, "O2": {"Vzz_1e21_V_per_m2": 11.0, "asymmetry": 0.02, "isotope": "17O", "quadrupole_coupling_size_MHz": 6.84, "highest_NQR_line_MHz": 2.05}}}, "ground_state": {"method": "r²SCAN+U", "program": "dft", "energy_above_hull_meV_per_atom": 12, "magnetic_order": "antiferromagnetic"}, "notes_on_the_results": {"notes": ["By Löwdin's projections, Mn's d orbitals hold 4.98 electrons, and dxy + dx²−y² − (dxz + dyz)/2 − dz² is −0.01, with z along the axis of Vzz. These counts move charge from anions to cations, so they compare only between sites with like neighbours, and to about 0.03 electron. A positive imbalance makes Vzz more positive, but uneven p orbitals, which aren't counted, often outweigh it.", "Where the asymmetry is near 1, Vzz's sign and axis say little."]}, "run_times": {"this_property": ["r²SCAN+U single point with electric field gradients (20 atoms, 192 k-points, spin-polarised): 48 s on 16 vCPUs (AMD EPYC).", "r²SCAN+U single point (20 atoms, 192 k-points, spin-polarised): 27 s on 16 vCPUs (AMD EPYC).", "Together these used 20 vCPU-minutes."]}}